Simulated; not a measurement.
{"formula": "MoS2", "space_group": "P6_3/mmc", "property": "point defect", "of": {"defect": "Ta on Mo's site"}, "method": {"name": "HSE06 supercell at one k-point, with the atoms relaxed from where r²SCAN+rVV10 left them after a search in PBEsol, and corrected for its size, with r²SCAN+rVV10's changes of energy in a larger supercell of 114 atoms", "program": "VASP 6.6.1, with our DFT code for the band gap and the permittivities, and pydefect 0.10.1 for the correction", "known_error": "Only two deep acceptors' levels were checked, which were 0.06 and 0.13 eV deeper than measured; those tests had no larger supercell and no relaxation in the hybrid."}, "notes": ["Charges from +1 to −1 were calculated, in a supercell of 54 atoms whose images lie 9.5 Å apart. There, at one mean-value k-point, away from Γ, VASP relaxed nine defect structures with PBEsol, and then, with r²SCAN+rVV10, the best at each charge that the defect held. A relaxation stops, often at its first step in the second functional, once it is predicted to gain under 4 meV more in the first or 8 meV in the second, and that gain is counted. One that runs out of steps may have up to 50 meV left. The size correction (after Kumagai and Oba) uses a static permittivity of 5.6 to 14.8 by axis.", "Where Ta has a partly filled d or f shell, its levels are less sure, since its starting structures and spins are r²SCAN's, and a hybrid too can misplace such a shell.", "Only the nearest neighbours are listed, so longer bonds may be left out."], "caution": "Some of these results are doubtful; see the notes after them.", "values": {"host_band_gap_eV": 1.35, "stable_charges": [0, -1], "transition_levels": [{"charges": "0/-1", "above_valence_band_eV": null, "below_conduction_band_eV": null}]}, "structure": {"cell": {"a": 3.176, "c": 12.514}, "sites": [["Mo", "2b", 0, 0, 0.25], ["S", "4f", "1/3", "2/3", 0.1258]], "relaxed_in": "r²SCAN+rVV10", "starting_structure": "a calculated one from the Materials Project"}, "ground_state": {"method": "r²SCAN+rVV10", "program": "our DFT code", "energy_above_hull_meV_per_atom": 5, "magnetic_order": "none"}, "notes_on_the_results": {"notes": ["The perfect crystal gains by a distortion that a defect or a carrier set off in another calculation, so it is probably unstable at 0 K, and these numbers are for the undistorted form.", "VASP then relaxed the perfect cell and three of the defect's structures in HSE06, on the same lattice but without dispersion forces. The perfect cell's atoms moved by up to 0.02 Å, which gained 0.19 eV, and the defect's structures were given the same moves beforehand. The valence-band top is the perfect cell's highest level, moved by r²SCAN's step from its k-point to the true top. The gap of 1.35 eV is HSE06's by our DFT code on r²SCAN's structure, less the 0.09 eV by which relaxing narrowed it at the cell's k-point.", "A carrier is widely spread in the hybrid. In so small a cell its exchange with itself and the size correction then make its level too deep, so that isn't settled. In our tests such acceptors came out 0.15 to 0.35 eV deeper than measured.", "With r²SCAN+rVV10, VASP also relaxed the states that are stable or nearly so in a larger supercell, of 114 atoms whose images lie 13.8 Å apart, and corrected them likewise. That changed their energies by −0.04 eV at +1, −0.05 eV at 0 and −0.07 eV at −1. HSE06 wasn't run in that cell, and its energies at those charges are given the same changes.", "As the Fermi level rises through the gap, the defect's charge goes from 0 to −1. (0/−1) isn't settled, and came out 0.19 eV above the valence-band top and 1.16 eV below the conduction-band bottom. No positive state was found to be stable in the gap (though the crossing (+1/0) lies only 0.12 eV inside the valence band).", "Counting from the valence-band top, the study from r²SCAN+rVV10's energies, in HSE06's gap of 1.44 eV on r²SCAN's structure, has (0/−1) shallow, about 0.091 eV from the valence-band top by a hydrogen-like model.", "At a charge of 0, with one unpaired electron and 69% of the atoms' spin on seven Mo, it has 6 S at 2.42 Å, where Mo had 6 S at 2.39 Å. At a charge of −1, it has 6 S at 2.43 Å, where Mo had 6 S at 2.39 Å.", "The defect's own relaxation in HSE06 gained 0.00 eV at +1, 0.00 eV at 0 and 0.00 eV at −1. At a charge of 0 a carrier has a wide orbital, which in so small a cell gains up to 0.13 eV too much by exchange with itself, so it may be bound that much less.", "The following capture's numbers are only for information, and aren't settled, since its level isn't. At a charge of 0 the defect can capture an electron from the conduction-band bottom, which frees 1.16 eV. The atoms then move, by 1.2 amu^½ Å in mass-weighted distance, and give 0.02 eV to phonons, so the emission peaks at 1.14 eV. They relax too little within the cell for the phonons' energy to be told from noise, but by a classical estimate the band is 0.07 eV wide at half its height at 300 K. As it came, that energy is 43 meV, for a Huang–Rhys factor of 0.4, which is only for information. The two states' parabolas cross 20.2 eV up, which is the classical barrier to capture without light. Any error in HSE06's gap passes into these energies.", "The remaining notes are on the crystal's structure and ground state.", "The crystal lies 5 meV per atom above another structure of this formula, a measured one (COD 1531960) in space group P6_3/mmc too but with its atoms arranged differently.", "At its size, the gap in r²SCAN+rVV10 is typically 20 to 40% too narrow, by our tests, and can be under half the real one."]}, "run_times": {"this_property": ["Our DFT code, r²SCAN single point, 2 runs (6 atoms): 3 s (98 k-points) and 3 s (432 k-points) on 4 vCPUs.", "Our DFT code, r²SCAN single point with band energies, 4 runs (6 atoms): from 3 s (98 k-points, bands at 6 k-points) to 6 s (243 k-points, bands at 4 k-points) on 4 vCPUs, summing to 18 s.", "Our DFT code, HSE06 single point with band energies (6 atoms, 243 k-points, bands at 3 k-points): 27 s on 16 vCPUs (AMD EPYC).", "Our DFT code, r²SCAN DFPT Γ-point phonons, permittivity and Born charges with their ground state (6 atoms, 243 k-points, 243-point k-mesh for the density and further k-points of its own for the field's response): 13 s on 16 vCPUs (AMD EPYC).", "pydefect, finite-size charge corrections, 15 runs: 2 to 4 s each on 4 vCPUs, summing to 46 s.", "Its runs, timed or not, include those on the perfect crystal, and the semilocal search for the defect's structures."]}}